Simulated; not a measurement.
{"material": "amorphous Al₆₉Si₃₁ oxide", "family": "silicate glasses and oxynitrides", "design": {"base": "Al", "second": "Si", "second_percent": 31, "third": null, "third_percent": 0, "fourth": null, "fourth_percent": 0, "nitrogen": 0}, "nominal_atomic_percent": {"Al": 25.99, "O": 62.34, "Si": 11.68}, "method": "One cell of this glass, which learned potentials quenched from the melt and DFT then relaxed. One cell's values scatter about the glass's. Springs kept the hot anions from pairing. So fast a quench leaves more disorder than a real glass has, and the composition may really crystallise or unmix. VASP then calculated the cells in r²SCAN+rVV10 at one k-point, without spin. A cell counts as relaxed if no force is over 0.15 eV/Å. A learned potential proposes how the ions follow a strain or a field, and directions in which it slides are pinned. That can leave one cell's modulus a fifth too high. The moduli are Voigt's averages, an upper bound. Neighbours are counted within 1.32 times the cation's usual distance to its three nearest anions, and their means are over the cations. The mean bond length averages each kind of bond's median. The formation energy is from the elements' crystals and molecules, whose runs had their own cutoff and k-meshes, with no correction. The electrons' responses are plain r²SCAN's. The spectrum is of independent electrons on a finer mesh, with the empty bands raised by HSE06's shift. Tauc's line is fitted where α is 30,000 to 200,000 per cm, and no gap is given where it ends well below the cells' lowest transitions. The index is at 633 nm, from ε∞ in a finite field, with that spectrum's dispersion.", "check_against_measurements": {"summary": "Against measurements on dense films and bulk glasses of oxides and oxynitrides, this method's mean error, and its root-mean-square error in a change, were: density 1% low and 5% (45 cases); Young's modulus 18% low and 21% (29 cases); index 1% high and 3% (34 cases); dielectric constant κ 3% low and 37% (76 cases); Tauc gap 13% low and 23% (31 cases, and 1 with no value). Over amorphous materials of all sorts, they were 1% high and 2% for 50 bond lengths, and 1% high and 13% for 53 coordination numbers. No formation energy or thermal conductivity was compared.", "properties": {"density": {"bar": "met", "least_change_taken_as_resolved": "12%"}, "Young's modulus": {"bar": "missed, with an error in a change of 21% (23% among films), against a bar of 11% and 64% for predicting no change", "least_change_taken_as_resolved": "26%"}, "refractive index": {"bar": "missed, with an error in a change of 4.1% among films, against a bar of 3.5% and 19% for predicting no change", "least_change_taken_as_resolved": "7%"}, "dielectric constant κ": {"bar": "missed, with an error in a change of 37% (45% among films), against a bar of 15% and 90% for predicting no change", "least_change_taken_as_resolved": "57%"}, "Tauc gap": {"bar": "missed, with an error in a change of 23%, against a bar of 9% and 39% for predicting no change", "least_change_taken_as_resolved": "26%"}, "mean bond length": {"bar": "missed, with an error in a change of 2.7% among films, against a bar of 2% and 22% for predicting no change", "least_change_taken_as_resolved": "4%"}, "mean coordination number": {"bar": "missed, with an error in a change of 13% (15% among films), against a bar of 10% and 69% for predicting no change", "least_change_taken_as_resolved": "17%"}}}, "atoms_in_the_cell": {"Al": 26, "O": 63, "Si": 12}, "density_g_per_cm3": 2.924, "youngs_modulus_gpa": 127.932, "mean_coordination": 4.395, "mean_bond_length_angstrom": 1.76, "formation_energy_ev_per_atom": -3.075, "static_dielectric_constant": 6.733, "refractive_index": 1.627, "tauc_gap_ev": 6.039, "bulk_modulus_gpa": 97.674, "shear_modulus_gpa": 49.907, "electronic_dielectric_constant": 2.61, "hse06_gap_between_levels_at_gamma_ev": 5.27, "failures": [], "structure_from_the_learned_potential": {"cubic_cell_side_angstrom": 10.528, "positions_angstrom": {"Al": [[4.159, 10.202, 2.532], [4.36, 0.373, 5.182], [6.467, 0.449, 9.046], [6.77, 10.08, 3.67], [4.707, 4.666, 0.821], [1.578, 8.61, 9.907], [6.99, 5.829, 9.457], [3.648, 2.158, 9.966], [7.035, 1.208, 6.507], [9.991, 10.465, 4.806], [10.483, 2.941, 5.859], [5.883, 8.033, 7.643], [8.448, 8.05, 3.404], [0.658, 2.134, 8.618], [10.007, 5.47, 3.257], [3.17, 2.365, 2.589], [0.729, 5.942, 5.958], [7.396, 3.832, 2.673], [3.462, 6.683, 5.785], [10.333, 2.425, 2.926], [1.159, 5.847, 0.762], [5.028, 5.0, 3.44], [1.993, 4.429, 3.837], [9.283, 9.799, 0.164], [5.676, 7.859, 4.49], [4.7, 5.047, 8.305]], "O": [[6.3, 0.26, 5.248], [5.95, 0.247, 2.218], [1.216, 7.419, 8.737], [10.482, 1.356, 1.536], [5.377, 4.063, 6.87], [4.668, 9.388, 4.09], [3.916, 1.115, 3.584], [6.022, 4.72, 1.986], [7.415, 5.425, 6.393], [2.132, 5.215, 9.963], [8.488, 5.261, 8.821], [3.843, 3.425, 8.596], [3.574, 9.98, 6.504], [10.365, 7.299, 3.798], [9.366, 3.634, 6.976], [9.012, 8.546, 1.433], [2.451, 7.711, 3.227], [9.297, 9.027, 9.126], [0.877, 9.69, 4.143], [1.136, 2.311, 6.953], [5.627, 4.661, 9.865], [3.787, 3.111, 0.949], [10.037, 6.222, 0.443], [9.184, 3.842, 2.828], [1.513, 2.813, 3.167], [3.258, 6.004, 7.665], [4.035, 8.831, 1.466], [2.406, 5.278, 5.333], [4.632, 6.432, 4.287], [10.086, 0.807, 8.806], [3.889, 6.075, 1.569], [8.534, 6.331, 2.558], [1.909, 7.507, 0.758], [5.461, 1.301, 10.387], [5.672, 6.548, 8.499], [9.823, 10.01, 6.465], [4.241, 1.974, 5.965], [10.018, 1.728, 4.566], [6.684, 8.413, 3.061], [8.583, 9.884, 3.856], [2.867, 9.441, 9.164], [7.583, 7.91, 7.415], [6.471, 4.265, 4.256], [3.666, 3.941, 3.382], [0.182, 4.567, 4.783], [7.776, 0.206, 7.788], [1.816, 1.724, 10.012], [0.709, 5.216, 7.662], [6.035, 1.791, 7.875], [5.391, 9.602, 8.436], [9.725, 6.706, 6.287], [7.466, 2.677, 5.789], [7.388, 6.857, 0.223], [1.757, 7.542, 5.655], [7.296, 2.348, 1.766], [7.657, 0.258, 0.052], [3.772, 1.159, 8.429], [2.683, 0.732, 1.581], [10.427, 3.514, 9.397], [0.656, 9.881, 0.28], [1.102, 5.285, 2.443], [4.937, 7.726, 6.21], [7.573, 7.451, 4.927]], "Si": [[1.222, 8.138, 4.197], [8.746, 6.961, 1.01], [9.742, 4.439, 8.297], [1.274, 0.809, 0.763], [1.866, 5.982, 8.57], [3.198, 7.53, 1.791], [9.34, 10.167, 7.974], [8.165, 6.878, 6.337], [6.74, 4.087, 5.884], [6.61, 1.13, 1.036], [4.552, 2.448, 7.429], [3.776, 10.096, 8.06]]}}, "structure_relaxed_by_dft": {"cubic_cell_side_angstrom": 10.514, "positions_angstrom": {"Al": [[4.155, 10.191, 2.522], [4.343, 0.364, 5.169], [6.454, 0.443, 9.039], [6.777, 10.073, 3.668], [4.69, 4.659, 0.819], [1.552, 8.597, 9.879], [6.966, 5.814, 9.453], [3.638, 2.148, 9.958], [7.025, 1.191, 6.503], [9.987, 10.464, 4.803], [10.481, 2.946, 5.849], [5.869, 8.023, 7.636], [8.45, 8.045, 3.409], [0.669, 2.13, 8.599], [9.996, 5.469, 3.257], [3.167, 2.361, 2.586], [0.729, 5.938, 5.949], [7.397, 3.844, 2.66], [3.462, 6.677, 5.77], [10.318, 2.425, 2.919], [1.159, 5.843, 0.766], [5.032, 4.987, 3.443], [1.996, 4.427, 3.826], [9.268, 9.776, 0.181], [5.669, 7.856, 4.481], [4.685, 5.037, 8.292]], "O": [[6.288, 0.233, 5.252], [5.95, 0.262, 2.226], [1.203, 7.397, 8.716], [10.461, 1.351, 1.537], [5.372, 4.054, 6.862], [4.65, 9.368, 4.077], [3.914, 1.118, 3.579], [6.008, 4.709, 1.979], [7.41, 5.417, 6.387], [2.127, 5.198, 9.955], [8.465, 5.249, 8.817], [3.831, 3.42, 8.586], [3.536, 9.97, 6.485], [10.342, 7.307, 3.793], [9.346, 3.615, 6.966], [9.001, 8.526, 1.448], [2.447, 7.713, 3.209], [9.301, 9.003, 9.127], [0.891, 9.699, 4.137], [1.158, 2.327, 6.941], [5.617, 4.642, 9.85], [3.78, 3.102, 0.953], [10.019, 6.206, 0.448], [9.183, 3.843, 2.825], [1.512, 2.815, 3.154], [3.247, 5.989, 7.647], [4.041, 8.83, 1.442], [2.403, 5.276, 5.319], [4.631, 6.423, 4.276], [10.087, 0.802, 8.778], [3.875, 6.069, 1.554], [8.513, 6.314, 2.569], [1.9, 7.502, 0.744], [5.451, 1.297, 10.377], [5.657, 6.538, 8.489], [9.804, 9.982, 6.453], [4.249, 1.966, 5.951], [10.015, 1.737, 4.563], [6.686, 8.411, 3.056], [8.585, 9.882, 3.85], [2.846, 9.428, 9.149], [7.572, 7.903, 7.42], [6.478, 4.268, 4.247], [3.667, 3.933, 3.38], [0.178, 4.562, 4.783], [7.766, 0.198, 7.791], [1.813, 1.722, 9.998], [0.697, 5.199, 7.651], [6.033, 1.789, 7.871], [5.37, 9.59, 8.416], [9.713, 6.7, 6.281], [7.454, 2.655, 5.771], [7.361, 6.845, 0.234], [1.755, 7.536, 5.642], [7.308, 2.361, 1.748], [7.65, 0.25, 0.058], [3.767, 1.159, 8.419], [2.685, 0.727, 1.575], [10.403, 3.495, 9.39], [0.649, 9.863, 0.283], [1.105, 5.292, 2.448], [4.927, 7.721, 6.202], [7.559, 7.451, 4.928]], "Si": [[1.225, 8.141, 4.187], [8.725, 6.943, 1.018], [9.718, 4.424, 8.289], [1.27, 0.805, 0.762], [1.859, 5.961, 8.558], [3.196, 7.531, 1.77], [9.33, 10.14, 7.967], [8.153, 6.873, 6.335], [6.74, 4.075, 5.876], [6.608, 1.136, 1.037], [4.548, 2.446, 7.419], [3.753, 10.082, 8.042]]}}, "run_times": ["melt and quench on the learned potential PET-MAD-S 1.6, 6 runs (98 to 101 atoms): 2,888 to 3,543 s each on 4 vCPUs (Intel Xeon).", "r²SCAN+rVV10 relaxation in VASP, 6 runs (98 to 101 atoms): 196 to 472 s each on 16 vCPUs (AMD EPYC, Intel Xeon).", "r²SCAN response to a field in VASP, 4 runs (98 to 101 atoms): 432 to 685 s each on 16 vCPUs (AMD EPYC, Intel Xeon).", "r²SCAN+rVV10 force constants in VASP, 4 runs (98 to 101 atoms): 333 to 536 s each on 16 vCPUs (AMD EPYC, Intel Xeon).", "r²SCAN+rVV10 elastic constants in VASP, 5 runs (98 to 101 atoms): 475 to 720 s each on 16 vCPUs (AMD EPYC, Intel Xeon).", "HSE06 levels in VASP, 4 runs (98 to 101 atoms): 95 to 150 s each on 16 vCPUs (AMD EPYC, Intel Xeon).", "r²SCAN optical spectrum in VASP, 4 runs (98 to 101 atoms): 277 to 398 s each on 16 vCPUs (Intel Xeon).", "r²SCAN response to a field in VASP (again, by damped steps, as the Born charges had missed their sum rule) (101 atoms): 939 s on 16 vCPUs (Intel Xeon).", "r²SCAN+rVV10 elastic constants in VASP, with no result: 821 s on 16 vCPUs (AMD EPYC)."]}